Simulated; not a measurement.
{"formula": "FeB", "space_group": "Cmcm", "property": "core-level shift in X-ray photoemission", "of": {"line": "Fe 2p", "reference": "LaFePO, in space group 129"}, "method": {"name": "r²SCAN without spin–orbit coupling, with a core electron lifted to the Fermi level on one atom in a supercell of 64 atoms, and the valence electrons relaxed (ΔSCF). Our own script subtracts the reference crystal's result", "program": "VASP 6.6.1", "known_error": "Our only tests on magnets were ten lines of Fe, Co, Ni, NiO, Co₃Sn₂S₂, CuBi₂O₄ and VN (to which r²SCAN gives moments), of which divalent Cu's lay 1.5 eV below the measured one, and the others from 0.7 below to 0.4 above, while in ionic oxides without moments most lines were about 1 eV too high."}, "notes": ["A positive shift is a higher binding energy than the reference's. The initial-state part is from the level's depth in the ground state, and the screening part is positive where the hole is screened less well than in the reference. Satellites, vibrations and surfaces are left out.", "The level's depth is from the crystal's own cell, and the screening part from two runs of the supercell with the same settings, with the hole and without. There the hole's atom is a species of its own, and the others may have softer PAW files.", "The reference was calculated at its structure as relaxed in r²SCAN.", "The remaining notes are on the crystal's structure and ground state.", "r²SCAN can give a metal moments that are too large, or that the real one lacks, and can choose the wrong order."], "caution": "Some of these results are doubtful; see the notes after them.", "structure": {"cell": {"a": 2.905, "b": 7.593, "c": 2.922}, "sites": [["Fe", "4c", 0, 0.1457, 0.25], ["B", "4c", 0, 0.4336, 0.25]], "relaxed_in": "r²SCAN", "starting_structure": "a calculated one from the Materials Project"}, "values": {"binding_energy_from_the_fermi_level_eV": 707.59, "binding_energy_shift_eV": 0.79, "initial_state_part_eV": 0.92, "screening_part_eV": -0.12, "counted_from": "the Fermi level", "reference_counted_from": "the Fermi level"}, "ground_state": {"method": "r²SCAN", "program": "our DFT code", "energy_above_hull_meV_per_atom": 0, "magnetic_order": "ferromagnetic"}, "notes_on_the_results": {"notes": ["The spins were started in the crystal's ferromagnetic order. The reference, LaFePO, is calculated with no moments allowed, so any shift includes what the moments themselves do. The calculated moment on Fe, if it is real, would split the line into a multiplet. That is left out, since the level is averaged over both spins, so a spectrum's tallest peak may lie elsewhere. The hole changes its atom's valence moment from 2.0 to 0.8 μB. A real line then has satellites, and this is the energy of its best screened part."]}, "run_times": {"this_property": ["VASP, r²SCAN ground state with its core levels, 2 runs: 5.1 min (4 atoms, 6,912 k-points, spin-polarised) and 13 min (8 atoms, 648 k-points) on 16 vCPUs (AMD EPYC).", "VASP, r²SCAN ΔSCF core-level binding energy from a ground state and a core-hole run, 2 runs (64 atoms): 51 min (3×3×3 k-mesh) and 66 min (4×4×4 k-mesh, spin-polarised) on 16 vCPUs.", "Together these used 36 vCPU-hours.", "Its runs, timed or not, include those on its reference."]}}